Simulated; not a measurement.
{"series": "Selective deposition: Co(iPr-amd)₂ [bis(N,N'-diisopropylacetamidinato)cobalt] on a layer of each inhibitor on bare Ru(0001)", "what_changes": "the inhibitor", "about": "These values are gathered from the members' own records, and the series may have further members that aren't given here. A pair of members is compared in the methods that have both. The methods disagree on it if two put it in opposite orders, each by more than any stated margin, and it's otherwise too close to tell if one is within that margin. Signs are counted likewise. A percentage is null where the mean size is within the margin. Agreement between methods doesn't show that they're right.", "quantities": [{"quantity": "the whole precursor's adsorption energy on the full layer, in eV", "methods_and_checks": ["Plane-wave PAW DFT on slabs in the DFT code. Learned potentials proposed the structures, r²SCAN+rVV10 converged them, and any other method is a single point on those. Energies have no zero-point terms. Each member has the fastest of its searched reactions, by transition-state theory at 250 °C and 10 Pa, so the sort can change along the series. A product can fall back until its by-product leaves, or until a further step uses it up, which is assumed to take a second. An H atom that splits off an arriving molecule on a metal is assumed not to return. The layer is one packing in a small periodic cell, on an ideal slab, and a missing molecule repeats in every cell. A real layer has a range of gaps, and boundaries and dirt, and can spread aside to make room. A co-reactant can also change it, as by hydrolysing a silane's remaining ligands. So these numbers don't say whether a real film grows. No barrier in a layer has been checked against a measurement. Forty cases on layers were searched again, from another seed and with twice the effort. In r²SCAN+rVV10, 76 bound states moved by 0.06 eV on average (5% of the binding), and three were lower by 0.2 to 0.9 eV. 126 reactions' tops moved by 0.15 eV (13% of their mean distance from the gas's level): 12 were lower by 0.2 to 1.3 eV, and 14 higher by 0.2 to 1.0. So the fastest rate at 250 °C moved over a hundredfold on 17 of 75 faces. Both searches share their potentials and their rules for sites, and can miss the same path. These are calculated steps on ideal slabs, and no forecast of whether or where a film grows, even where the methods agree. A rule that we built on such steps called 22 of 50 published cases of selective deposition rightly (44%), where always saying “no selectivity” gets 25."], "members": [{"member": "SiMe₃(NMe₂) [(dimethylamino)trimethylsilane]", "r²SCAN+rVV10": -0.79, "rev-vdW-DF2": -0.68, "optB88-vdW": -1.01}, {"member": "aniline", "r²SCAN+rVV10": -1.09, "rev-vdW-DF2": -0.83, "optB88-vdW": -1.27}], "agreement": {"margin": 0.1, "all methods": {"on_each_member's_sign": {"agree": 2, "disagree": 0}, "on_each_pair's_order": {"agree": 1, "disagree": 0}}, "rev-vdW-DF2 against r²SCAN+rVV10": {"on_each_member's_sign": {"agree": 2, "disagree": 0}, "on_each_pair's_order": {"agree": 1, "disagree": 0}, "mean_difference": 0.185, "mean_absolute_difference_as_percent_of_the_mean_size": 19.7, "mean_absolute_difference_in_changes_between_members_as_percent_of_their_mean_size": 50.0}, "optB88-vdW against r²SCAN+rVV10": {"on_each_member's_sign": {"agree": 2, "disagree": 0}, "on_each_pair's_order": {"agree": 1, "disagree": 0}, "mean_difference": -0.2, "mean_absolute_difference_as_percent_of_the_mean_size": 21.3, "mean_absolute_difference_in_changes_between_members_as_percent_of_their_mean_size": 13.3}}}, {"quantity": "the energy of the fastest reaction's top on the full layer, from the reactants, in eV", "methods_and_checks": ["Plane-wave PAW DFT on slabs in the DFT code. Learned potentials proposed the structures, r²SCAN+rVV10 converged them, and any other method is a single point on those. Energies have no zero-point terms. Each member has the fastest of its searched reactions, by transition-state theory at 250 °C and 10 Pa, so the sort can change along the series. A product can fall back until its by-product leaves, or until a further step uses it up, which is assumed to take a second. An H atom that splits off an arriving molecule on a metal is assumed not to return. The layer is one packing in a small periodic cell, on an ideal slab, and a missing molecule repeats in every cell. A real layer has a range of gaps, and boundaries and dirt, and can spread aside to make room. A co-reactant can also change it, as by hydrolysing a silane's remaining ligands. So these numbers don't say whether a real film grows. No barrier in a layer has been checked against a measurement. Forty cases on layers were searched again, from another seed and with twice the effort. In r²SCAN+rVV10, 76 bound states moved by 0.06 eV on average (5% of the binding), and three were lower by 0.2 to 0.9 eV. 126 reactions' tops moved by 0.15 eV (13% of their mean distance from the gas's level): 12 were lower by 0.2 to 1.3 eV, and 14 higher by 0.2 to 1.0. So the fastest rate at 250 °C moved over a hundredfold on 17 of 75 faces. Both searches share their potentials and their rules for sites, and can miss the same path. These are calculated steps on ideal slabs, and no forecast of whether or where a film grows, even where the methods agree. A rule that we built on such steps called 22 of 50 published cases of selective deposition rightly (44%), where always saying “no selectivity” gets 25."], "members": [{"member": "SiMe₃(NMe₂) [(dimethylamino)trimethylsilane]", "note": "Co(iPr-amd)₂ → C₁₆H₃₃CoN₄* + H*, by C–H scission. Somewhere on its path inhibitors have moved across the face, with no barrier calculated for that.", "r²SCAN+rVV10": 0.21, "rev-vdW-DF2": 0.47, "optB88-vdW": 0.01}, {"member": "aniline", "note": "[C₆H₅N]H* + Co(iPr-amd)₂ → [C₆H₅N]Co(iPr-amd)* + HiPr-amd, where the inhibitor's group is in square brackets.", "r²SCAN+rVV10": -0.69, "rev-vdW-DF2": -0.41, "optB88-vdW": -0.83}], "agreement": {"margin": 0.1, "all methods": {"on_each_member's_sign": {"agree": 1, "disagree": 0, "too_close_to_tell": 1}, "on_each_pair's_order": {"agree": 1, "disagree": 0}}, "rev-vdW-DF2 against r²SCAN+rVV10": {"on_each_member's_sign": {"agree": 2, "disagree": 0}, "on_each_pair's_order": {"agree": 1, "disagree": 0}, "mean_difference": 0.27, "mean_absolute_difference_as_percent_of_the_mean_size": 60.0, "mean_absolute_difference_in_changes_between_members_as_percent_of_their_mean_size": 2.2}, "optB88-vdW against r²SCAN+rVV10": {"on_each_member's_sign": {"agree": 1, "disagree": 0, "too_close_to_tell": 1}, "on_each_pair's_order": {"agree": 1, "disagree": 0}, "mean_difference": -0.17, "mean_absolute_difference_as_percent_of_the_mean_size": 37.8, "mean_absolute_difference_in_changes_between_members_as_percent_of_their_mean_size": 6.7}}}, {"quantity": "the whole precursor's adsorption energy on the layer with one molecule missing, in eV", "methods_and_checks": ["Plane-wave PAW DFT on slabs in the DFT code. Learned potentials proposed the structures, r²SCAN+rVV10 converged them, and any other method is a single point on those. Energies have no zero-point terms. Each member has the fastest of its searched reactions, by transition-state theory at 250 °C and 10 Pa, so the sort can change along the series. A product can fall back until its by-product leaves, or until a further step uses it up, which is assumed to take a second. An H atom that splits off an arriving molecule on a metal is assumed not to return. The layer is one packing in a small periodic cell, on an ideal slab, and a missing molecule repeats in every cell. A real layer has a range of gaps, and boundaries and dirt, and can spread aside to make room. A co-reactant can also change it, as by hydrolysing a silane's remaining ligands. So these numbers don't say whether a real film grows. No barrier in a layer has been checked against a measurement. Forty cases on layers were searched again, from another seed and with twice the effort. In r²SCAN+rVV10, 76 bound states moved by 0.06 eV on average (5% of the binding), and three were lower by 0.2 to 0.9 eV. 126 reactions' tops moved by 0.15 eV (13% of their mean distance from the gas's level): 12 were lower by 0.2 to 1.3 eV, and 14 higher by 0.2 to 1.0. So the fastest rate at 250 °C moved over a hundredfold on 17 of 75 faces. Both searches share their potentials and their rules for sites, and can miss the same path. These are calculated steps on ideal slabs, and no forecast of whether or where a film grows, even where the methods agree. A rule that we built on such steps called 22 of 50 published cases of selective deposition rightly (44%), where always saying “no selectivity” gets 25."], "members": [{"member": "SiMe₃(NMe₂) [(dimethylamino)trimethylsilane]", "r²SCAN+rVV10": -1.24, "rev-vdW-DF2": -0.96, "optB88-vdW": -1.46}, {"member": "aniline", "r²SCAN+rVV10": -2.66, "rev-vdW-DF2": -2.38, "optB88-vdW": -2.64}], "agreement": {"margin": 0.1, "all methods": {"on_each_member's_sign": {"agree": 2, "disagree": 0}, "on_each_pair's_order": {"agree": 1, "disagree": 0}}, "rev-vdW-DF2 against r²SCAN+rVV10": {"on_each_member's_sign": {"agree": 2, "disagree": 0}, "on_each_pair's_order": {"agree": 1, "disagree": 0}, "mean_difference": 0.28, "mean_absolute_difference_as_percent_of_the_mean_size": 14.4, "mean_absolute_difference_in_changes_between_members_as_percent_of_their_mean_size": 0.0}, "optB88-vdW against r²SCAN+rVV10": {"on_each_member's_sign": {"agree": 2, "disagree": 0}, "on_each_pair's_order": {"agree": 1, "disagree": 0}, "mean_difference": -0.1, "mean_absolute_difference_as_percent_of_the_mean_size": 6.2, "mean_absolute_difference_in_changes_between_members_as_percent_of_their_mean_size": 16.9}}}]}